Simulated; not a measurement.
{"what": "Modifying a surface, as before an etch: OH replaced by Br, on hydroxylated monoclinic ZrO₂(001), with 7.5 bridging OH per nm²", "coverage": "8 exchanges in the cell, which is 7.5 per nm², or 2 for each (1×1) cell of the unreconstructed face", "series": "The coverage changes, through 1, 2, 4, 6 and 8 in the cell.", "method": "Plane-wave PAW DFT in our DFT code, with a smooth cutoff centred on 570 eV, a Γ-centred 2×2 mesh, a dipole correction, and Gaussian smearing of 0.02 eV, extrapolated to zero. Slabs and gases were relaxed in r²SCAN+rVV10. RPBE, rev-vdW-DF2 and HSE06 are single points on the r²SCAN+rVV10 structures and lattice, and of those only rev-vdW-DF2 has dispersion. The cell keeps the untreated lattice, so a modified layer can be strained. Energies have no zero-point, thermal or spin–orbit terms, and none is a barrier. Each slab's energy had a search for lower electronic states, spin-polarised ones included (a lighter one in HSE06). Each gas is the lowest of a few shapes, in each functional's own lowest spin, which needn't be the measured ground state.", "starting_surface": "Zr₃₂H₁₆O₇₂, over 107.3 Å². The slab was cut from the bulk crystal, with 4 trilayers, of which the lowest is held. Water was split on it, at places that were sought with the learned potential PET-MAD and ranked in r²SCAN+rVV10. Its back has the same ending, which is held too.", "search": "Basin hopping with short anneals, on the learned potentials PET-MAD-XS and PET-MAD-S (1.6), which have no spin, tried 14,496 structures, with the added atoms on the surface, in its bonds and beneath it. From the lowest, 400 more were tried on another learned potential. The lowest structures on like materials and with other added elements were also tried here, first on a learned potential. The surface's own atoms could move, but none was added or lost beyond the exchange, which fixes only the net composition. A structure didn't count if a molecule had come off (but for a hydride that hydrogen bonds hold), if two like added atoms had bonded, if one lay among the held atoms, or if it stood over 6 Å above the starting top. DFT calculated 20 of them and relaxed 13, with PET-MAD-S choosing the optimiser's steps. The lowest in this cell needn't be the real surface's form, nor one that it can reach.", "known_errors": "This surface's values haven't been checked against measurements. On elemental metals, r²SCAN+rVV10 overbound 14 measured adatoms by a mean 12% of their bonds (0.41 eV), and RPBE erred by 5%. Against nine measured enthalpies of reactions among main-group gases, the bare electronic energies were off by a mean 2% (0.16 eV) in r²SCAN+rVV10, 8% in RPBE, 5% in rev-vdW-DF2 and 2% in HSE06. Against four of tungsten's fluorides, which also lack spin–orbit coupling, r²SCAN+rVV10 overbound by a mean 7% (0.9 eV). Removal energies haven't been checked against measurements, and aren't etch rates. They can jump by several eV between coverages, with how well the hole heals. Of about 1,600 whose remaining atoms another calculation also reached, a fifth were over 10% lower with the rest in its lowest known form. RPBE's removal energies can be far below the others'. In one test each on Si, TiN and HfO₂, relaxing the slabs in RPBE at its own volume raised them by 1, 5 and 19% (up to 0.65 eV), which closed under a fifth of that difference. A second search, twice as hard and from another seed, ended over 0.05 eV a cell above or below the first in 3 of 78 plain overlayers, and in 33 of 76 rebuilt layers. Those 33 differed by a median 3% of the mean reaction energy (0.04 eV), and four by over 10%. On the same structures and one k-point, VASP differed from our DFT code by a mean 0.7% in both 173 reaction energies (0.01 eV) and 100 removal energies (0.03 eV).", "lowest_structure_in_r²SCAN+rVV10": "The added atoms lie on the surface, and break none of its back bonds. New bonds among the surface's own atoms: 4 Zr–O.", "reaction_energies_eV (negative is downhill)": [{"reaction": "OH(surface) + HBr(g) → Br(surface) + H₂O(g)", "mean_from_the_starting_surface": {"r²SCAN+rVV10": 0.09, "RPBE": 0.37, "rev-vdW-DF2": 0.13, "HSE06": 0.22}, "methods_on_its_sign": "they agree", "mean_from_6_to_8_in_the_cell": {"r²SCAN+rVV10": 0.3, "RPBE": 1.24, "rev-vdW-DF2": 0.42, "HSE06": 0.74}}, {"reaction": "OH(surface) + 1/2 Br₂(g) → Br(surface) + 1/2 O₂(g) + 1/2 H₂(g)", "mean_from_the_starting_surface": {"r²SCAN+rVV10": 2.05, "RPBE": 2.25, "rev-vdW-DF2": 2.11, "HSE06": 2.29}, "methods_on_its_sign": "they agree"}], "taking_off_an_atom": {"about": "The energy to take one atom of the surface into the gas, alone or with ligands from within 5 Å. PET-MAD-S ranked up to 12 unlike atoms that have enough within that reach, mostly with only their own and the nearest others, and DFT relaxed what the easiest of those left behind. That had no further search, so each value is an upper bound on its reaction's energy in this cell. A lone atom was taken from a modified site. Bonds and moves are net changes, since a like atom can drop into the hole. Only these products were tried.", "from_this_surface": [{"leaves_as": "ZrBr₄(g)", "its_unpaired_electrons_in_r²SCAN+rVV10": 0, "energy_eV": {"r²SCAN+rVV10": 4.49, "RPBE": -0.98, "rev-vdW-DF2": 3.58, "HSE06": 1.97}, "methods_on_the_sign": "they disagree, though the two with dispersion agree", "bonds_cut": {"Zr–Br": 4, "Zr–O": 4}, "net_bonds_gained_by_the_rest": {"Zr–O": -3, "Zr–Br": -1}, "its_ligands": "It had 2 of its 4 ligands, and took 2 from other atoms.", "atoms_tried": 4, "largest_move_of_the_rest_Å": 1.9}]}, "the_modified_layer": {"about": "All in r²SCAN+rVV10, as means over each group. For the surface's own atoms, two numbers are the values before and after the modification. Bonds are judged by distance. A back bond joins two of the starting surface's atoms, other than H and terminal groups, and counts as broken once it's 25% longer or another atom has gone into it. ICOHP (more negative for a stronger covalent bond, and not a bond energy) and the bond order ICOBI come from our DFT code's own, still provisional projection, and compare only between bonds of the same elements. Bader's charges are left out where their basins are in doubt. Löwdin's depend on the projection, and show only trends.", "added_atoms": [{"atoms": "6 Br, bonded to 2 Zr", "height_over_those_Å": 2.06, "Bader_charge_e": -0.64, "Löwdin_charge_e": -0.29, "Br–Zr": {"length_Å": 2.815, "range_Å": [2.61, 3.0], "ICOHP_eV": -2.71, "ICOBI": 0.49}}, {"atoms": "2 Br, bonded to 1 Zr", "height_over_those_Å": 2.14, "Bader_charge_e": -0.61, "Löwdin_charge_e": -0.29, "Br–Zr": {"length_Å": 2.565, "ICOHP_eV": -4.41, "ICOBI": 0.84}}], "lowest_and_highest_added_atom_over_the_starting_top_Å": [-0.13, 0.17], "mean_distance_to_the_nearest_like_added_atom_Å": {"Br": 3.48}, "the_surface's_atoms": [{"atoms": "2 Zr, bonded to 1 Br of the added atoms", "rise_Å": -0.42, "Bader_charge_e": [2.68, 2.59], "change_of_Löwdin_charge_e": -0.15, "back_bonds_an_atom": {"before": 7.0, "kept": 5.0, "lost_in_the_exchange": 2.0}, "kept_back_bonds": {"to": "O", "length_Å": [2.2, 2.093], "ICOHP_eV": [-3.67, -4.61], "ICOBI": [0.474, 0.594]}}, {"atoms": "6 Zr, bonded to 2 Br of the added atoms", "rise_Å": -0.27, "Bader_charge_e": [2.66, 2.56], "change_of_Löwdin_charge_e": -0.16, "back_bonds_an_atom": {"before": 6.3, "kept": 4.3, "lost_in_the_exchange": 2.0}, "kept_back_bonds": {"to": "O", "length_Å": [2.161, 2.097], "ICOHP_eV": [-4.02, -4.64], "ICOBI": [0.521, 0.624]}}], "broken_back_bonds_in_the_cell": 0}, "levels_eV": {"about": "The edges are the highest filled and lowest empty levels on the mesh, from the vacuum over the top face. The whole slab's are often states of its untreated back, so the upper half's take only levels with a third or more of their weight above about the starting slab's middle, and can jump by 1 eV or more as a level crosses that share. They are a thin slab's, which may be surface states, and aren't the bulk's ionisation energy or electron affinity.", "edges": {"r²SCAN+rVV10": {"before": {"whole_slab": [-7.09, -2.69], "upper_half": [-7.09, -2.69]}, "after": {"whole_slab": [-7.35, -4.04], "upper_half": [-7.35, -4.04]}}, "HSE06": {"before": {"whole_slab": [-7.84, -2.32], "upper_half": [-7.84, -2.32]}, "after": {"whole_slab": [-7.83, -3.67], "upper_half": [-7.83, -3.67]}}}, "rise_of_the_vacuum_level_over_the_held_atoms'_potential": {"r²SCAN+rVV10": 0.98, "RPBE": 0.98, "rev-vdW-DF2": 0.88, "HSE06": 0.92}}, "other_structures": {"others_that_r²SCAN+rVV10_relaxed_to_within_0.01_to_0.2_eV_a_cell": 3, "some_with_other_sites_or_bonds (which needn't be the next lowest)": [{"r²SCAN+rVV10_energy_above_this_one_eV_a_cell": 0.13, "added_atoms": "4 Br bonded to 1 Zr; 4 Br bonded to 2 Zr. Broken bonds of the surface's own: 0. New ones: 4."}, {"r²SCAN+rVV10_energy_above_this_one_eV_a_cell": 0.24, "added_atoms": "6 Br bonded to 2 Zr; 2 Br bonded to 1 Zr. Broken bonds of the surface's own: 4. New ones: 4."}]}, "structure": {"about": "Relaxed in r²SCAN+rVV10, in Cartesian Å, and without its 80 deepest atoms.", "cell": [[10.255, 0.0, 0.0], [0.0, 10.464, 0.0], [0.0, 0.0, 31.0]], "added": ["Br 4.33 9.25 13.72", "Br 9.45 4.02 13.71", "Br 5.62 3.99 13.68", "Br 0.50 9.22 13.68", "Br 2.79 1.87 13.43", "Br 7.92 7.10 13.43", "Br 7.82 0.99 13.42", "Br 2.69 6.22 13.41"], "others": ["Zr 4.52 5.36 11.58", "Zr 9.65 0.13 11.58", "Zr 9.57 5.42 11.57", "Zr 4.44 0.19 11.57", "Zr 7.04 2.86 11.36", "Zr 1.91 8.09 11.36", "Zr 1.86 2.83 11.19", "Zr 6.98 8.06 11.19", "O 0.09 1.95 11.19", "O 5.22 7.18 11.19", "O 5.30 1.97 11.17", "O 0.17 7.20 11.16", "O 1.09 4.69 11.11", "O 6.21 9.92 11.11", "O 6.33 4.75 10.99", "O 1.20 9.99 10.99", "O 3.56 3.94 10.45", "O 8.69 9.18 10.45", "O 3.55 9.18 10.43", "O 8.68 3.94 10.43", "O 8.14 1.26 10.30", "O 3.01 6.50 10.30", "O 3.05 1.28 10.26", "O 8.17 6.51 10.26"]}, "beyond_DFT": {"method": "The RPA is exact exchange and the random-phase approximation's correlation on PBEsol's orbitals, in our DFT code, as single points without spin on the r²SCAN+rVV10 structures, and rSE adds renormalised single excitations. The slabs have one shifted k-point, or 2×2 where that needed a large correction, and 10 Å or more of vacuum, and the response a cutoff of 200 eV, with our DFT code's own corrections for the mesh and that cutoff. A 2×2 mesh moved three such energies by at most 2%, and six with large corrections by 1 to 22% (about 0.02 eV at most). 400 eV moved three on Si(100) by about 1%. These values haven't been checked against measurements.", "k_mesh": "1×1", "reaction": "OH(surface) + HBr(g) → Br(surface) + H₂O(g)", "mean_from_the_starting_surface_eV": {"RPA": 0.08, "RPA+rSE": 0.08}, "doubts": ["rSE may overbind on a metal with an empty d shell: against 13 measured adsorptions on TiO₂ it did so by a mean 29% (0.23 eV), where the plain RPA erred by 8%."]}, "run_times": ["r²SCAN+rVV10 relaxation of the starting surface in our DFT code, with other functionals' single points (120 atoms): 1,897 s on 16 vCPUs (Intel Xeon).", "r²SCAN+rVV10 relaxations of a gas in our DFT code, with other functionals' single points, 6 runs (2 to 5 atoms): 29 to 800 s each on 8 vCPUs (AMD EPYC, Intel Xeon).", "relaxations with the treatment undone, on the learned potential PET-MAD-S (1.6): 159 s on 16 vCPUs (Intel Xeon 6975P-C).", "HSE06 single points in our DFT code, from r²SCAN+rVV10's states (120 atoms): 1,622 s on 32 vCPUs (AMD EPYC 9755).", "basin hopping on the learned potentials PET-MAD-XS and PET-MAD-S (1.6), 2 runs (112 atoms): 1,839 to 1,990 s each on 16 vCPUs (AMD EPYC, Intel Xeon).", "random changes to structures, with no calculation, 2 runs: 9 to 10 s each on 4 vCPUs (AMD EPYC).", "relaxations with a learned potential, and not DFT, 4 runs (112 atoms): 2 to 20 s each on one shared H100.", "r²SCAN+rVV10 relaxations of a coverage's candidates in our DFT code, with other functionals' single points (112 atoms): 2,295 s on 16 vCPUs (AMD EPYC).", "r²SCAN+rVV10 relaxations of the surfaces that products leave behind, in our DFT code, with other functionals' single points (107 atoms): 731 s on 16 vCPUs (Intel Xeon 6975P-C).", "HSE06 single points in our DFT code, from r²SCAN+rVV10's states (107 atoms): 73 s on one H100.", "the RPA on PBEsol's orbitals, in our DFT code, 3 runs (3 to 120 atoms): 14 to 47 s each on one H100.", "the RPA on PBEsol's orbitals, in our DFT code (2 atoms): 13 s on one H200."]}